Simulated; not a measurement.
{"material": "amorphous SiO₂/largely crystalline HfO₂ with an oxide layer of 50% Li and 50% Nb", "family": "dipole layers between amorphous silica and largely crystalline hafnia", "design": {"dopant": "Li", "codopant": "Nb", "share": 50}, "added_cations_1e14_per_cm2": {"Li": 3.63, "Nb": 3.63}, "method": "Learned potentials made this structure. NEP89 quenched the two films, and PET-MAD relaxed them, and then, with every mass set to 25 u, melted the middle of the stack at 5000 K, held it at 3200 K for 4.5 ps, cooled it to 1400 K in 9 ps and then to 100 K, and relaxed it. r²SCAN at 500 eV (PAW, Γ point, dipole correction) then relaxed it for up to 12 steps, towards 0.12 eV/Å. Atoms tagged 0 stayed where the potentials put them, and those tagged 2 moved as one body. The undoped stacks' and crystalline oxides' values were calculated beforehand in the DFT code, with the same PAW files. A threshold shift is the vacuum step of a blank, which is the same stack with a layer of HfO₂, less this stack's.", "check_against_measurements": "This method missed its check: for six elements, differences between mean shifts were 0.32 V off, where 0.25 was allowed and predicting no change gives 0.44. That supports a large change's direction, and not its size. The other quantities are unchecked. No measured shift was compared for Li. No measured shift was compared for Nb.", "limits": "There is no silicon channel, gate metal or fixed charge, and the layer was put at the interface by hand. The potentials have no explicit long-range electrostatics. PET-MAD's energies favour large dipoles more than r²SCAN's do, so it probably exaggerates differences between layers. The slab's free faces can set its gap. The melt's height is fixed by an assumed volume for each oxide, which the added thickness mostly repeats.", "note": "This is one small glass. Its step scatters from glass to glass by 0.6 to 1.2 V, depending on the layer, so only the mean of many is a prediction. A state's shares are as the DFT code divides it among the atoms, and another division would give other shares.", "zero_of_the_shifts": "The blank only adds HfO₂ to HfO₂, which should shift nothing, yet its vacuum step lies 0.26 ± 0.05 V from that of the stack with no layer, for an unknown cause. So the zero of these shifts is unsure by about that much, and those from the blank were mostly more negative than the measured ones.", "threshold_shift_of_all_cells_V": {"mean": -0.575, "standard_error": 0.079, "cells": 125, "mean_from_the_stack_with_no_layer": -0.315}, "r2SCAN": {"vacuum_step_hafnia_less_silica_eV": -1.019, "slab_gap_eV": 3.053, "highest_filled_state_shares": {"O": 0.94, "Si": 0.01, "Hf": 0.03, "Li": 0.01, "Nb": 0.0}, "lowest_empty_state_shares": {"O": 0.31, "Si": 0.0, "Hf": 0.05, "Li": 0.0, "Nb": 0.65}, "threshold_shift_V": -0.552, "largest_force_left_eV_per_angstrom": 0.067, "dopants": {"Li": {"effective_coordination_number": 3.37, "oxygen_bond_angstrom": 1.995, "share_of_its_oxygens_on_Si": 0.38, "share_of_its_oxygens_on_Hf": 0.69}, "Nb": {"effective_coordination_number": 5.13, "oxygen_bond_angstrom": 1.948, "share_of_its_oxygens_on_Si": 0.15, "share_of_its_oxygens_on_Hf": 0.8}}, "Si_O_Si_bridges": 45, "oxygens_on_one_Si": 6, "O_O_bonds": 0}, "structure_from_the_learned_potentials": {"cell_angstrom": [10.5, 10.5, 29.0], "elements": "O Si Si O O Si Si O O Si O O O O O O Si Si O O O O O Si O O O O O Si O O Si Si Si O O O O O Si O Si O O Si O Si O O O O O O Si Si Si O Si O Si O O O O O Si Si Si O O O O O O O Hf O O Hf Hf O Hf O Hf O O Hf O O O Hf O O Hf O Hf O O Hf O O O O Hf O O O Hf Hf O O O Hf O Hf O Hf O O O Hf O Hf O Hf O O O Hf O O Hf O O Hf O Hf O O O Hf O O O O O Li Nb Li O O O Li O Nb O Nb O Li O Nb O O", "tags": "01110110100100100000110011110000010110001101001101000110001101001101100012212112121121211212222111121122221221122221211121122112121112212211212211111111111111111111", "positions_angstrom": [[3.617, 1.126, 7.554], [0.188, 1.13, 11.767], [7.995, 0.803, 12.01], [8.006, 0.807, 10.385], [2.63, 7.328, 5.727], [6.993, 5.542, 11.867], [2.979, 1.466, 11.625], [6.095, 4.151, 5.964], [7.342, 6.153, 13.334], [1.507, 3.139, 6.35], [9.418, 0.23, 6.181], [2.099, 8.55, 10.078], [2.141, 4.634, 6.111], [0.182, 6.115, 6.173], [6.024, 2.692, 10.265], [10.441, 2.784, 6.018], [6.279, 2.517, 6.155], [1.749, 6.162, 6.503], [7.219, 9.412, 7.033], [8.988, 1.961, 8.104], [2.241, 7.912, 12.429], [9.325, 1.66, 12.481], [2.459, 2.173, 5.453], [8.832, 9.543, 7.134], [6.25, 4.154, 12.284], [4.519, 8.478, 11.169], [9.242, 8.011, 10.911], [3.377, 3.177, 16.082], [9.32, 8.074, 6.738], [2.61, 7.685, 8.823], [4.846, 8.746, 6.494], [6.202, 2.205, 7.754], [6.778, 5.261, 6.955], [9.544, 8.872, 12.262], [9.443, 6.507, 7.109], [0.037, 1.284, 10.159], [6.65, 1.509, 12.515], [1.699, 2.822, 7.945], [9.465, 6.393, 8.741], [7.808, 2.2, 5.703], [6.87, 5.6, 14.821], [5.949, 6.374, 10.95], [3.26, 8.761, 6.271], [0.348, 6.066, 11.36], [5.09, 1.649, 5.438], [9.194, 1.832, 6.479], [2.903, 1.601, 10.029], [2.975, 8.869, 11.408], [9.324, 9.931, 8.632], [8.345, 5.472, 10.975], [3.969, 6.852, 9.137], [2.619, 8.9, 7.748], [6.53, 4.688, 8.455], [0.254, 10.02, 12.112], [5.758, 2.689, 11.849], [3.077, 2.262, 8.581], [6.088, 8.315, 7.4], [6.265, 6.781, 6.91], [9.535, 6.464, 10.424], [1.531, 1.89, 12.264], [3.602, 1.123, 5.923], [3.076, 10.385, 11.982], [8.343, 5.433, 6.61], [1.749, 6.509, 8.111], [8.204, 9.78, 12.56], [10.11, 7.953, 13.461], [5.746, 3.326, 8.832], [9.209, 0.896, 9.302], [5.156, 7.463, 10.092], [5.972, 8.356, 9.033], [3.092, 10.142, 5.42], [4.138, 3.494, 8.681], [3.229, 10.14, 16.532], [0.156, 7.945, 21.556], [0.204, 9.696, 23.511], [3.531, 4.077, 18.645], [1.57, 9.695, 22.036], [4.111, 6.246, 19.795], [5.758, 2.16, 17.661], [6.819, 2.688, 22.054], [0.044, 7.934, 19.411], [5.408, 0.943, 21.566], [2.121, 2.702, 17.842], [1.68, 8.094, 18.098], [9.411, 4.439, 23.146], [9.249, 9.603, 19.866], [8.263, 9.692, 23.576], [7.784, 5.998, 17.928], [6.133, 10.232, 17.502], [7.93, 4.438, 21.768], [4.188, 7.51, 17.6], [6.819, 6.189, 22.054], [3.006, 9.693, 23.57], [8.265, 6.192, 23.576], [1.57, 2.694, 22.033], [6.603, 9.727, 19.892], [5.306, 7.854, 19.365], [8.628, 0.777, 18.033], [0.248, 5.614, 14.657], [6.822, 9.69, 22.05], [6.871, 7.877, 18.075], [1.216, 2.672, 19.764], [5.449, 2.688, 23.527], [5.403, 4.438, 21.568], [1.569, 6.195, 22.036], [2.685, 7.945, 21.752], [6.63, 6.08, 19.856], [7.934, 7.94, 21.763], [9.409, 7.941, 23.146], [5.287, 4.477, 19.484], [8.851, 4.278, 17.84], [5.405, 7.934, 21.567], [8.264, 2.688, 23.58], [9.411, 0.942, 23.145], [5.45, 6.186, 23.527], [5.391, 3.329, 16.184], [0.154, 4.443, 21.555], [5.364, 0.925, 19.276], [9.303, 6.295, 19.352], [7.868, 6.336, 15.884], [0.206, 2.694, 23.512], [1.821, 4.383, 15.304], [1.101, 0.787, 17.929], [4.152, 4.442, 23.148], [5.448, 9.69, 23.517], [10.235, 4.4, 19.419], [1.284, 6.254, 19.928], [2.687, 0.942, 21.75], [9.357, 8.367, 17.689], [4.152, 7.941, 23.148], [3.465, 1.279, 18.695], [9.204, 2.685, 19.812], [10.217, 1.032, 19.509], [2.683, 4.447, 21.752], [0.205, 6.192, 23.513], [2.662, 6.056, 18.395], [0.158, 0.948, 21.554], [4.154, 0.941, 23.147], [4.044, 9.532, 19.41], [6.284, 2.685, 19.965], [7.936, 0.941, 21.76], [3.937, 7.291, 15.611], [3.007, 2.693, 23.563], [3.006, 6.195, 23.568], [0.803, 2.925, 16.13], [6.1, 4.816, 17.637], [2.202, 7.546, 14.73], [9.43, 7.0, 15.007], [2.469, 9.912, 18.36], [1.47, 9.057, 13.858], [2.337, 4.978, 13.386], [1.287, 9.766, 19.938], [6.966, 3.994, 15.074], [7.817, 2.656, 18.509], [5.144, 8.927, 14.995], [1.191, 6.417, 13.158], [5.36, 1.492, 15.086], [8.031, 9.524, 18.366], [4.201, 2.355, 12.198], [9.497, 3.525, 16.244], [5.274, 5.913, 15.022], [5.026, 10.449, 15.998], [1.144, 4.602, 17.967], [2.829, 5.711, 16.383]]}, "structure_after_r2SCAN": {"cell_angstrom": [10.5, 10.5, 29.0], "elements": "O Si Si O O Si Si O O Si O O O O O O Si Si O O O O O Si O O O O O Si O O Si Si Si O O O O O Si O Si O O Si O Si O O O O O O Si Si Si O Si O Si O O O O O Si Si Si O O O O O O O Hf O O Hf Hf O Hf O Hf O O Hf O O O Hf O O Hf O Hf O O Hf O O O O Hf O O O Hf Hf O O O Hf O Hf O Hf O O O Hf O Hf O Hf O O O Hf O O Hf O O Hf O Hf O O O Hf O O O O O Li Nb Li O O O Li O Nb O Nb O Li O Nb O O", "tags": "01110110100100100000110011110000010110001101001101000110001101001101100012212112121121211212222111121122221221122221211121122112121112212211212211111111111111111111", "positions_angstrom": [[3.617, 1.126, 7.554], [0.124, 1.119, 11.762], [7.919, 0.84, 11.982], [7.963, 0.837, 10.358], [2.63, 7.328, 5.727], [6.912, 5.545, 11.875], [2.919, 1.437, 11.609], [6.095, 4.151, 5.964], [7.114, 6.129, 13.389], [1.507, 3.139, 6.35], [9.418, 0.23, 6.181], [2.074, 8.495, 10.103], [2.141, 4.634, 6.111], [0.182, 6.115, 6.173], [6.0, 2.673, 10.257], [10.441, 2.784, 6.018], [6.279, 2.517, 6.155], [1.749, 6.162, 6.503], [7.219, 9.412, 7.033], [8.988, 1.961, 8.104], [2.204, 7.892, 12.521], [9.263, 1.665, 12.469], [2.459, 2.173, 5.453], [8.832, 9.543, 7.134], [6.155, 4.161, 12.244], [4.473, 8.46, 11.188], [9.09, 8.043, 10.82], [2.757, 3.155, 16.12], [9.32, 8.074, 6.738], [2.61, 7.685, 8.823], [4.846, 8.746, 6.494], [6.202, 2.205, 7.754], [6.778, 5.261, 6.955], [9.38, 8.892, 12.174], [9.443, 6.507, 7.109], [0.002, 1.288, 10.158], [6.587, 1.538, 12.521], [1.699, 2.822, 7.945], [9.465, 6.393, 8.741], [7.808, 2.2, 5.703], [6.383, 5.578, 14.79], [5.918, 6.38, 10.925], [3.26, 8.761, 6.271], [0.271, 6.14, 11.323], [5.09, 1.649, 5.438], [9.194, 1.832, 6.479], [2.864, 1.589, 10.014], [2.922, 8.818, 11.456], [9.324, 9.931, 8.632], [8.297, 5.496, 11.035], [3.969, 6.852, 9.137], [2.619, 8.9, 7.748], [6.53, 4.688, 8.455], [0.134, 10.0, 12.083], [5.681, 2.689, 11.831], [3.077, 2.262, 8.581], [6.088, 8.315, 7.4], [6.265, 6.781, 6.91], [9.457, 6.491, 10.408], [1.473, 1.856, 12.261], [3.602, 1.123, 5.923], [3.004, 10.361, 11.959], [8.343, 5.433, 6.61], [1.749, 6.509, 8.111], [8.065, 9.807, 12.506], [9.858, 7.947, 13.372], [5.746, 3.326, 8.832], [9.186, 0.896, 9.298], [5.134, 7.484, 10.094], [5.972, 8.356, 9.033], [3.092, 10.142, 5.42], [4.138, 3.494, 8.681], [2.575, 10.164, 16.494], [-0.579, 7.937, 21.509], [-0.53, 9.689, 23.464], [2.809, 4.065, 18.679], [0.836, 9.687, 21.989], [3.426, 6.269, 19.732], [5.103, 2.115, 17.592], [6.085, 2.68, 22.008], [-0.642, 7.93, 19.36], [4.673, 0.935, 21.519], [1.472, 2.654, 17.808], [1.02, 8.066, 18.066], [8.676, 4.431, 23.1], [8.536, 9.594, 19.859], [7.528, 9.684, 23.529], [7.105, 5.948, 17.902], [5.469, 10.198, 17.468], [7.196, 4.43, 21.721], [3.571, 7.561, 17.542], [6.084, 6.181, 22.007], [2.271, 9.685, 23.524], [7.53, 6.184, 23.529], [0.835, 2.686, 21.987], [5.906, 9.721, 19.849], [4.649, 7.861, 19.31], [7.954, 0.786, 17.991], [-0.242, 5.592, 14.506], [6.088, 9.682, 22.003], [6.258, 7.855, 18.057], [0.519, 2.689, 19.692], [4.714, 2.68, 23.48], [4.669, 4.43, 21.521], [0.834, 6.187, 21.989], [1.951, 7.937, 21.705], [5.929, 6.065, 19.812], [7.199, 7.932, 21.716], [8.675, 7.933, 23.099], [4.576, 4.474, 19.446], [8.184, 4.232, 17.799], [4.67, 7.926, 21.521], [7.529, 2.68, 23.533], [8.677, 0.934, 23.098], [4.715, 6.179, 23.48], [4.771, 3.285, 16.125], [-0.581, 4.436, 21.508], [4.683, 0.91, 19.238], [8.619, 6.284, 19.285], [7.322, 6.315, 15.898], [-0.528, 2.686, 23.465], [1.17, 4.38, 15.377], [0.435, 0.75, 17.902], [3.418, 4.434, 23.102], [4.714, 9.683, 23.47], [9.583, 4.395, 19.338], [0.574, 6.207, 19.861], [1.953, 0.935, 21.703], [8.748, 8.436, 17.653], [3.418, 7.933, 23.102], [2.796, 1.257, 18.663], [8.534, 2.683, 19.78], [9.524, 1.022, 19.462], [1.949, 4.439, 21.705], [-0.529, 6.184, 23.466], [1.996, 6.066, 18.342], [-0.576, 0.94, 21.507], [3.419, 0.933, 23.1], [3.358, 9.519, 19.381], [5.577, 2.68, 19.912], [7.202, 0.933, 21.713], [3.422, 7.242, 15.573], [2.272, 2.686, 23.516], [2.272, 6.187, 23.521], [0.171, 2.839, 16.087], [5.393, 4.796, 17.584], [1.65, 7.559, 14.772], [8.807, 6.858, 14.663], [1.804, 9.878, 18.31], [1.126, 9.092, 13.834], [2.007, 4.982, 13.547], [0.585, 9.747, 19.885], [6.4, 3.974, 15.059], [7.137, 2.638, 18.488], [4.525, 8.939, 14.961], [0.942, 6.447, 13.192], [4.735, 1.481, 15.01], [7.37, 9.523, 18.323], [4.128, 2.354, 12.168], [8.819, 3.372, 16.219], [4.811, 5.989, 14.858], [4.377, 10.456, 15.955], [0.488, 4.62, 17.8], [2.327, 5.687, 16.366]]}, "run_times": ["melt and quench of 2 cells with the learned potential PET-MAD, 64 runs (164 atoms): 2,127 to 5,883 s each on 4 vCPUs (AMD EPYC, Intel Xeon).", "r²SCAN relaxation, 125 runs (164 atoms): 100 to 627 s each on 16 vCPUs (AMD EPYC, Intel Xeon).", "HSE06 single point, 4 runs (164 atoms): 667 to 823 s each on 16 vCPUs (AMD EPYC, Intel Xeon)."]}